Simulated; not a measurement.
{"formula": "Ag2Al2TeS3", "space_group": "C2", "property": "point defect", "of": {"defect": "F on S's site", "site": ["S", "4c", 0.2496, 0.2874, 0.6989]}, "method": {"name": "r²SCAN supercell at one k-point, searched from several starting structures in PBEsol, corrected for its size, and set against HSE06's band edges", "program": "VASP 6.6.1, with our DFT code for the band edges and the permittivity, and pydefect 0.10.1 for the correction"}, "notes": ["F₂ is taken as no richer than at 1000 K and 1 bar, and all else is at 0 K.", "The remaining notes are on the crystal's structure and ground state.", "r²SCAN puts Cu's and Ag's filled d levels too high, so such a compound's gap is typically 0.6 to 1.1 eV too narrow, and can close."], "caution": "Some of these results are doubtful; see the notes after them.", "values": {"host_band_gap_eV": 2.6, "stable_charges": [1, -1], "transition_levels": [{"charges": "+1/-1", "above_valence_band_eV": 1.94, "below_conduction_band_eV": 0.66}], "formation_energy_with_fermi_level_at_valence_band_top_eV": {"+1": 0.0, "-1": 3.88}, "formation_energy_with_fermi_level_in_mid_gap_eV": 1.3, "growth_for_these_energies": {"favours_the_defect": "most", "chemical_potentials_from_elements_at_0_K_eV": {"F": -4.78, "S": -1.32}, "in_equilibrium_with": ["the phases into which the crystal would decompose, in its place", "elemental Ag", "solid Ag₂Te from our own calculations", "solid Al₂S₃ from the Materials Project", "solid AlF₃ from the Materials Project", "solid AgAlTe₂ from the Materials Project"]}}, "structure": {"cell": {"a": 12.043, "b": 5.796, "c": 6.028, "beta": 117.45}, "sites": [["Ag", "4c", 0.1412, 0, 0.8708], ["Al", "4c", 0.1313, 0.544, 0.3967], ["Te", "2a", 0, 0.3008, 0], ["S", "2b", 0, 0.7446, 0.5], ["S", "4c", 0.2496, 0.2874, 0.6989]], "relaxed_in": "r²SCAN", "starting_structure": "a calculated one from the Open Quantum Materials Database"}, "ground_state": {"method": "r²SCAN", "program": "our DFT code", "energy_above_hull_meV_per_atom": 49, "magnetic_order": "none"}, "notes_on_the_results": {"notes": ["Charges from +1 to −1 were calculated, in a supercell of 48 atoms whose images lie 10.7 Å apart. There, at one mean-value k-point, away from Γ, VASP relaxed 13 defect structures with PBEsol, and then, with r²SCAN, the best at each charge that the defect held. A relaxation stops, often at its first step in the second functional, once it is predicted to gain under 4 meV more in the first or 8 meV in the second, and that gain is counted. One that runs out of steps may have up to 50 meV left. The size correction (after Kumagai and Oba) uses a static permittivity of 8.0 to 8.7 by axis. Of two sites it is on the one that is lowest at a charge of +1, by 0.24 eV in PBEsol. Its other charges were started only there, and on another site its levels may differ.", "Aligned by the mean electrostatic potential, HSE06's valence-band top lies 0.45 eV below r²SCAN's, and its conduction-band bottom 0.09 eV above r²SCAN's, whose gap is 2.06 eV with the supercell's settings. These values leave out spin–orbit coupling, which narrows the ground state's gap by 0.05 eV. Unless it is said below, a deep level stays put while those edges move, so its depth changes by that edge's shift.", "The level (+1/−1) takes more than one electron at once (negative U), and there the charge 0 lies 0.16 eV higher with its electron self-trapped (and its self-interaction taken out).", "At a charge of +1, it has 2 Al at 1.85 Å, where S had 2 Al at 2.27 Å and 2 Ag at 2.61 Å (of which 2 Ag are now 3.89 to 4.18 Å away), and lies 0.9 Å off the site, and one Ag atom has moved 0.8 Å away from the defect's site. At a charge of −1, it has 2 Al at 1.77 to 1.92 Å, where S had 2 Al at 2.27 Å and 2 Ag at 2.61 Å (of which 2 Ag are now 3.09 to 3.19 Å away), and lies 1.5 Å off the site, and one Ag atom has moved 1.0 Å towards the defect's site.", "These energies put the crystal 49 meV per atom above its competing phases of other formulas, so it is taken as level with them, which narrows the chemical potentials' range or fixes them.", "The following capture's numbers are only for information, and aren't settled, since one of its two states is never stable. At a charge of 0 the defect can capture a hole from the valence-band top, which frees 2.09 eV. The atoms then move, by 14.5 amu^½ Å in mass-weighted distance, and give 0.96 eV to phonons, so the emission peaks at 1.13 eV. Of that relaxation, 0.08 eV is the correction for the cell's size, mostly for the ions' polarisation beyond it. The motion and its forces are only those within the cell. By the forces that set off that motion, the phonons' mean energy is 22 meV, and so the Huang–Rhys factor is 44. That makes the band 0.34 eV wide at half its height in the cold, and 0.54 eV at 300 K. The two states' parabolas cross 0.33 eV up, which is the classical barrier to capture without light. Any error in HSE06's gap passes into these energies. This capture is at the level (+1/0), 2.09 eV above the valence-band top and 0.50 eV below the conduction-band bottom. That isn't among the levels above, since the state at a charge of 0 misses being stable by 0.16 eV where it comes nearest. In that state the electron traps itself. 31% of its orbital is on one Ag, with 20% on one Te and 10% on one Al nearby. The Ag's 2 bonds to S, of 2.48 Å, lengthen by between 0.21 and 0.29 Å, and its bond to Te, of 2.76 Å, lengthens by 0.36 Å. The Ag moves 1.12 Å relative to those neighbours. Of the atoms that hold it, one Ag and one Te close from 3.98 to 3.32 Å.", "With the Fermi level at the valence-band top, the formation energy is 2.10 eV at a charge of 0. By these runs that charge is never stable.", "Only the nearest neighbours are listed, so longer bonds may be left out. HSE06 often makes so wide a gap too narrow, by a few tenths of an eV or, in the widest, by over 2 eV, so levels may lie further from one edge or both than is given, and one just inside the true gap may be missed. The edges' error also passes into the formation energies of charged states, and of those with a shallow or localised carrier."], "on_the_method": {"known_error": "Twenty donors' levels were 0.15 eV from measured ones on average, but the seven deeper than 0.1 eV were 0.4 off and the worst 1.4; formation energies were 0.5 eV off for Schottky and Frenkel pairs, nearly all in halides, and a like calculation of neutral oxygen vacancies was 0.8 eV off."}}, "run_times": {"this_property": ["Our DFT code, r²SCAN single point (8 atoms, 60 k-points): 9 s on 4 vCPUs (AMD EPYC).", "Our DFT code, HSE06 single point with band energies (8 atoms, 60 k-points, bands at 3 k-points): 64 s on 16 vCPUs (AMD EPYC).", "Our DFT code, r²SCAN single point with band energies (8 atoms, 5×5×5 k-mesh, bands at 4 k-points): 18 s on 4 vCPUs (AMD EPYC).", "Our DFT code, r²SCAN DFPT Γ-point phonons, permittivity and Born charges with their ground state (8 atoms, 96 k-points, further k-points of its own for the field's response): 30 s on 16 vCPUs (AMD EPYC).", "pydefect, finite-size charge corrections, 19 runs: 2 to 3 s each on 4 vCPUs, summing to 42 s.", "Its runs, timed or not, include those on the perfect crystal, and any on an element, but not those behind its hull of competing phases."]}}